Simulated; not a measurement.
{"film": "amorphous In–Hf oxide (In:Hf = 5:1)", "defect": "an oxygen vacancy", "series": "Oxygen vacancies in amorphous In–Hf oxide (In:Hf = 5:1), from site to site", "method": "Plane-wave PAW DFT in our DFT code, at the one k-point (¼, ¼, ¼) and at the film's own fixed lattice. r²SCAN found the structures, with the middle of a smooth cutoff at 330 eV in the searches and then at 540 eV. HSE06, DD-PBE0 and HISS are single points at those structures, at 510 eV. DD-PBE0 has 1/ε∞ = 0.243 of exact exchange, by the film's calculated ε∞, and HISS is a double range-separated hybrid. An even number of electrons was relaxed without spin, and then tested for a lower magnetic state in r²SCAN, but in the hybrids only at saddles with a narrow gap. \"HSE06, relaxed\" is no single point, but has each structure converged again in HSE06. At each charge DFT relaxed starting structures about the site, and for a full shell that stayed there a learned potential proposed more. The lowest form at the site was taken, which needn't be the lowest in the cell. Where hops were searched, it then settled, step by step, into any lower minimum that it reaches with its electrons kept, either over less than 0.2 eV or, if that minimum is no hop away, by a way no higher than its lowest hop. Values are for the settled form unless they say otherwise. A vacancy lies at that O site of the perfect film which is left over when all O are matched to those by the least movement, so it can move while trapped electrons stay on some of the same metals. An ionised one often settles at another site, and its main level then includes that move. Annealing, which wasn't done, would let an ionised one find lower sites and the glass close up further about it, and so raise its levels. Where no other start held two electrons, some moved metals or an O by 1 to 3 Å to make room for them, and how fast such a form arises is unknown. A formation energy has the Fermi level at the conduction edge, counts O from ½O₂ and H from ½H₂ at rest, and has Kumagai and Oba's correction for a charge's images. A level (q/q′) is the Fermi level at which those charges tie. Levels are counted from the same method's conduction edge in the perfect cell, with its atoms at rest, so a negative one is in the gap and a positive one in the band. That edge is at Γ, from a 2×2×2 mesh. Electrons that spread over more than a quarter of the atoms are the band's, and give no value. Atoms' shares and charges, lengths and harmonic wavenumbers are r²SCAN's. A free energy adds the ideal gas and three modes for each atom that comes or goes, and no other change in the film's vibrations or edges. To see whether the glass itself had relaxed, each full shell's form was undone, with any missing O put back in the best of up to 25 holes. A form one hop away wasn't, and may include such a gain. It's the end of one of the lowest few hops, and others may end lower. A metal counts as bonded to O and to H within 2.65 and 2.45 Å for In and 2.75 and 2.45 Å for Hf. A bond to O is broken or made if it passes that by 0.15 Å on both sides. Coordinates are in Å from the O, the vacant site, the H or the middle of two H.", "film's_making": "The film is modelled by 6 cubic and periodic cells of 155 atoms, with no surface and no hydrogen of their own. They're fully oxidised (In at +3, Hf at +4), so no cation dopes them, and they have no carriers. A learned potential cooled each from a melt, at 30 K/ps from 1,900 to 700 K, at no pressure. Its cations began mixed at random, and cells so small can't show whether they would separate. 5 more of this film's cells were dropped for beginning to crystallise. r²SCAN relaxed the cells to zero pressure, though a cube keeps a shear stress, mostly of 1 to 2 GPa, and aged them: it put a vacancy (neutral, and +2) or a proton at each O, or a hydride beside each metal atom, relaxed, undid that and relaxed again, and kept forms that were over 0.04 eV lower with no O–O or metal–metal bond. A wider search can still find lower ones. A sputtered or ALD film isn't made so, and its structure may differ.", "known_errors": "A random sample of defects was repeated, across some tens of amorphous oxides of In or Sn with various other cations. At the same structures, 34 r²SCAN levels differed in VASP by 0.03 eV, and 70 formation energies by 0.05 (root mean squares; 2 and 4% of the gap). From each method's conduction edge, 136 levels lay on average 0.53 eV higher in r²SCAN than in the RPA with G₀W₀'s edge, and 0.38 higher in HSE06 (20 and 14% of G₀W₀'s gap). DD-PBE0's and HISS's differed from the RPA's by 2 and 4% of it (root mean squares), though their gaps are 19 and 23% wider. None of those was a one-electron level, or that of a hydroxyl's own search. The following tests are of the same methods in amorphous In–Ga–Zn oxides, and not in this film. At 34 sites r²SCAN's search was repeated with twice the effort and another seed. Of their 60 forms, 49 kept their energy within 0.05 eV. Seven came out lower, by up to 0.4 eV (about 30% of r²SCAN's gap), and four higher, by up to 0.75. Forms in five compositions were relaxed again in cells eight times as large, in r²SCAN at the lower cutoff and with no new search. Some bare vacancies then gave their electrons to the band, and fell by 0.4 to 1.5 eV (30% of r²SCAN's gap or more), so the small cell can hold forms that a film wouldn't. They were all three neutral ones whose filled level lay within 0.3 eV of the conduction edge, three of 13 from there to 0.7, and seven of nine at +1 within 0.6, but none of 13 deeper forms. With electrons kept at the defect, 39 levels moved by 0.05 eV (root mean square; 4% of that gap), and 81 formation energies by 0.06, but 20 others, in which more than five atoms move over 0.5 Å, by 0.18 (15%). Where the ionised vacancy barely stays at its site, how far it settles depends on the search. ", "lab_check": "Nothing that this method gives for defects in this film has been checked against measurements. Against six measured amorphous oxides with Sn or Mg, HSE06's gaps were on average 31% too narrow, and HISS's and DD-PBE0's 12 and 15% off (root mean squares). What follows is of the same method in oxides of In, Ga and Zn alone. We found no measured thermodynamic level or formation energy of this defect in an amorphous film, so those and their trends with composition are unchecked. In crystalline ZnO, each method makes the vacancy deep, with no stable +1 charge, as is observed. Its filled level's depth there was 32% (1.0 eV) less than its absorption peak's energy in HSE06, which misses our bar of 0.8 eV, and 9 to 11% less in DD-PBE0 and HISS. With no bar set, 53 neutral vacancies' filled levels in amorphous InGaZnO₄ were compared with the mean optical depths of states in two sorts of transistor, which were put down to vacancies only by comparison with DFT. On average HSE06's were 17 and 31% too shallow, DD-PBE0's 36 and 13% too deep, and HISS's within 15%. HSE06's gap of amorphous InGaZnO₄ is 21% under measured ones, and DD-PBE0's and HISS's are 8 to 9% over.", "cell": {"atoms": "In50 Hf10 O95", "side_Å": 12.62, "film's_density_g/cm³": 7.47}, "site": "cell 2, site 144 (In4), an O that was chosen at random, apart from its cell's others", "that_O_in_the_perfect_film": {"its_metals_(and_how_many_O_each_has)": "In at 2.11 Å (6 O), In at 2.21 Å (5 O), In at 2.21 Å (6 O), In at 2.36 Å (6 O)", "Bader_charge_e": -1.29, "electron's_potential_energy_over_the_mean_at_O_eV": -0.01, "atoms_within_3.5_Å_xyz": "O 0.00 0.00 0.00; In -0.76 0.45 1.91; In 0.25 -2.04 -0.81; In 1.04 1.93 -0.25; In -1.35 0.26 -1.92; O -0.68 2.60 0.80; O -1.90 -1.77 -1.25; O -0.39 2.22 -1.87; O 0.40 -0.42 -2.93; O -2.41 -1.06 1.65; O 2.30 -1.90 -1.04; O 2.86 1.07 -1.07; O -2.92 1.24 -0.84; O 2.21 1.91 1.58; O -0.10 -3.27 0.85; O 2.28 -1.68 1.93"}, "cell's_gap_eV": {"r²SCAN": 1.61, "HSE06": 2.57, "DD-PBE0": 3.2, "HISS": 3.48, "HSE06, relaxed": 2.61}, "calculated_static_permittivity_in_the_correction": 18.2, "charges": [{"charge": "+2", "starting_structures": "30, of which 2 went to another place or bonding", "film's_change": {"furthest_move": "O by 1.26 Å", "move_over_0.5_Å": "5 O and 1 In", "bonds_broken": "6 In–O", "bonds_made": "6 In–O"}, "atoms_within_3.5_Å_xyz": "O 0.43 -0.28 -1.71; In -0.37 0.47 1.97; In 0.91 1.76 -0.64; O 1.51 0.91 1.22; In 0.40 -2.32 -0.89; O -0.71 2.46 0.62; O -2.05 -0.71 1.52; In -1.62 0.01 -2.20; O -1.82 -2.01 -1.07; O -0.52 2.21 -2.15; O -2.90 1.13 -0.94; O 2.94 1.05 -1.12; O 2.46 -2.05 -1.02; O -0.03 -3.31 0.94", "formation_energy_eV": {"r²SCAN": 3.39, "HSE06": 3.47, "DD-PBE0": 4.06, "HISS": 4.58, "HSE06, relaxed": 3.58}, "of_which_the_images'_correction_in_r²SCAN_eV": 0.29, "a_lower_form_one_hop_away": {"hop": "the vacancy moves", "barrier_in_r²SCAN_eV": 0.26, "formation_energy_eV": {"r²SCAN": 2.71, "HSE06": 2.77, "DD-PBE0": 3.36, "HISS": 3.79, "HSE06, relaxed": 2.89}}}, {"charge": "+1", "starting_structures": "6, of which 1 gave electrons to the conduction band", "trapped_electrons": {"of_the_highest_filled_level": "In with 4 O has 28% (and gains 0.46 e), In with 5 O has 4% (and gains 0.11 e)", "closest_of_those_metals": "In–In at 3.10 Å, against 3.18 in the perfect film"}, "film's_change": {"furthest_move": "O by 0.88 Å", "move_over_0.5_Å": "6 O and 2 In", "bonds_broken": "5 In–O and 1 Hf–O", "bonds_made": "6 In–O and 1 Hf–O"}, "trapped_electrons'_Kohn–Sham_level_eV": {"r²SCAN": -0.32, "HSE06": -0.71, "DD-PBE0": -1.31, "HISS": -1.16, "HSE06, relaxed": -0.71}, "formation_energy_eV": {"r²SCAN": 3.64, "HSE06": 3.63, "DD-PBE0": 3.93, "HISS": 4.45, "HSE06, relaxed": 3.7}, "of_which_the_images'_correction_in_r²SCAN_eV": 0.08}, {"charge": "0", "starting_structures": "35, of which 3 gave electrons to the conduction band", "trapped_electrons": {"of_the_highest_filled_level": "In with 3 O has 33% (and gains 0.94 e), In with 5 O has 7% (and gains 0.19 e)", "closest_of_those_metals": "In–In at 2.91 Å, against 3.18 in the perfect film"}, "film's_change": {"furthest_move": "O by 0.88 Å", "move_over_0.5_Å": "5 O and 2 In", "bonds_broken": "4 In–O and 1 Hf–O", "bonds_made": "5 In–O and 1 Hf–O"}, "atoms_within_3.5_Å_xyz": "In -0.21 0.09 1.74; In 0.94 1.99 -0.14; In 0.33 -2.22 -0.96; In -1.50 0.16 -2.25; O 0.42 -0.65 -2.68; O -0.31 2.02 -1.94; O -1.81 -1.91 -1.07; O 2.29 -1.74 -0.82; O -2.28 -0.85 1.79; O -0.82 2.86 0.54; O -2.75 1.08 -0.83; O 2.76 1.11 -0.97; O 0.03 -3.21 0.94; O 2.25 2.01 1.71; In 2.48 -0.31 -2.43", "trapped_electrons'_Kohn–Sham_level_eV": {"r²SCAN": -0.84, "HSE06": -1.36, "DD-PBE0": -1.98, "HISS": -1.87}, "formation_energy_eV": {"r²SCAN": 3.34, "HSE06": 3.11, "DD-PBE0": 3.11, "HISS": 3.55}}], "level_(+2/0)_from_the_conduction_edge_eV": {"r²SCAN": -0.03, "HSE06": -0.18, "DD-PBE0": -0.48, "HISS": -0.52}, "that_level_with_the_lower_forms_one_hop_away_eV": {"r²SCAN": 0.31, "HSE06": 0.17, "DD-PBE0": -0.12, "HISS": -0.12}, "stable_charge_at_the_conduction_edge,_before_any_hop": {"r²SCAN": "0", "HSE06": "0", "DD-PBE0": "0", "HISS": "0"}, "those_methods_agree_on_it": true, "levels_with_every_charge_at_the_chosen_site_eV": {"(+2/+1)": {"r²SCAN": 0.25, "HSE06": 0.15, "DD-PBE0": -0.14, "HISS": -0.14, "HSE06, relaxed": 0.13}, "(+1/0)": {"r²SCAN": -0.3, "HSE06": -0.51, "DD-PBE0": -0.81, "HISS": -0.9}}, "correlation_energy_U_there,_the_second_electron's_level_less_the_first's_eV": {"r²SCAN": -0.55, "HSE06": -0.67, "DD-PBE0": -0.68, "HISS": -0.76}, "notes": ["At charge +1, in r²SCAN, the highest filled level lies over the conduction edge or within 0.6 eV of it, so in a larger cell the band may take its electrons.", "At charge 0, relaxing in HSE06 led to another structure, with a move of 0.6 Å, so that has no value.", "At charge 0, the film doesn't go back once the defect is undone, but in r²SCAN stays 0.11 eV over where it began.", "In r²SCAN and HSE06, the other charge is the stable one after that hop."], "note_on_the_runs": "A run of rough relaxations has up to four, with the time of all and the steps of the longest.", "run_times": ["rough r²SCAN relaxations of a search, in our DFT code, 45 runs (154 to 155 atoms): 47 to 2,494 s each on 4 vCPUs (AMD EPYC, AMD EPYC 9755, Intel Xeon).", "relaxations with a learned potential, and not DFT, 2 runs (154 atoms): 6 to 8 s each on one shared H100.", "r²SCAN relaxation and single point, in our DFT code, 5 runs (154 to 155 atoms): 292 to 923 s each on 8 vCPUs (AMD EPYC, AMD EPYC 9755, Intel Xeon).", "single points in HSE06, DD-PBE0, HISS, with the search for lower states, in our DFT code, 4 runs (154 to 155 atoms): 42 to 150 s each on one H100.", "HSE06 relaxation and single point, in our DFT code, 4 runs (154 to 155 atoms): 24 to 60 s each on one H100.", "the molecule O₂ in each method, in our DFT code (2 atoms): 53 s on one H200.", "r²SCAN force constants by finite differences, in our DFT code (155 atoms): 455 s on 8 vCPUs (Intel Xeon).", "single points in r²SCAN, HSE06, DD-PBE0, HISS, with the search for lower states, in our DFT code (155 atoms): 124 s on one H100.", "single points in HSE06, with the search for lower states, in our DFT code (155 atoms): 39 s on one H100."]}